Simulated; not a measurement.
{"property": "core-level binding energies and their shifts (XPS)", "surface": "bare Mo(110)", "species": "H (hydrogen atom), adsorbed whole. It is bonded to 3 Mo of the surface, in a hollow with no atom of the next layer beneath it.", "structure_from": "r²SCAN+rVV10 in our DFT code relaxed it, after a search with a learned potential. It's the lowest structure found in which the adsorbate stays whole, and its reactions, which may lead lower, weren't searched for. In that functional it lies at -3.15 eV from the clean slab and the free adsorbate.", "series": ["Core levels after adsorption of single atoms on bare Mo(110), changing the element", "Core levels after adsorption of H on the close-packed faces of bare metals, changing the metal", "Core levels after adsorption of H on the metals, nitrides and oxides that meet in selective deposition, changing the surface"], "slab": "The slab was cut from the bulk crystal, with 4 atomic layers. The lowest 2 are held at the bulk's places. Here its cell has 64 Mo and H in all, on 1.12 nm², which makes 0.89 of the added species per nm².", "definition": "A binding energy is the energy that takes one electron out of that atom's core shell, with the other electrons relaxed and the nuclei held, as in the main line of an X-ray photoelectron spectrum (XPS). It counts from the Fermi level. For a shift from a gas, the clean face's work function is added. A shift is this line less the other, so that a positive one is a higher binding energy. Its initial-state part is the change in the depth of the shell's Kohn–Sham level without a hole, and its final-state part is the rest, which is negative where the hole is better screened. Satellites, multiplets and vibrations are left out.", "method": "Plane-wave PAW DFT in VASP 6.6.1, in r²SCAN, RPBE and PBEsol, all on that one structure, with a cutoff of 450 eV, real-space projectors, Gaussian smearing of 0.15 eV, a Γ-centred 3×3 mesh, and the Coulomb kernel cut off across the vacuum. The PAW files are Mo_sv and H. Each energy is the difference of two self-consistent total energies, with and without the hole (ΔSCF). The hole is spherical and has no spin, and the rest of the core is frozen. The runs have no spin. The electron goes to the Fermi level. Our own classical correction, for a charge and its mirror image with the calculated dipole, takes out the repulsion of the hole's periodic images. Charges are Bader's, from critic2, and count the hole's own. They're only a rough guide to a shift, since a hole makes its atom's basin swell, and the border between two atoms of one element moves easily. So a species' gain of Bader electrons overstates what the hole draws from the slab, most of all where its atom is bonded to the surface. A bond here is a distance within about 0.4 Å of the sum of two covalent radii.", "scale": "The calculation gives only differences, so each functional is made to match one measured line of each element, which no shift depends on: Mo 3d5/2 at 227.9 eV from the Fermi level in molybdenum (as given by the X-Ray Data Booklet).", "known_errors": "Our lab check was on faces of metals, clean and with atoms or small molecules. r²SCAN missed 19 measured shifts of the substrate's own top atoms by 0.07 eV on average, or 20% of their mean size (RPBE by 0.06 eV and PBEsol by 0.06 eV), and by 0.1 at most, and had the right sign in 15 of the 15 of 0.2 eV or more. It missed 34 binding energies by 0.20 eV on average, or 0.05% (RPBE by 0.26 eV and PBEsol by 0.27 eV), and by 0.7 at most. In a change of those from one species or surface to another it missed by 0.29 eV, or 23% of the changes' mean size. That met our own marks. On the molecules by which we chose the PAW files, r²SCAN's shifts differed on average from those of all-electron PySCF, whose whole core relaxes, by 0.17 eV for Mo (3%; 4 molecules; 0.04 eV in the final-state part alone). In tests on Al, Cu or Ru, a line moved by 0.02 eV on average and 0.07 at most with the holes twice as far apart, at the same coverage (6 holes, in PBEsol); by 0.01 eV on average and 0.02 at most with a finer k-mesh (6 holes, in PBEsol); by 0.04 eV on average and 0.14 at most with a cutoff of 600 eV and exact projectors (6 holes, in r²SCAN). At the top of a tall species the holes' distance moved one by 0.11 eV. No thicker slab of a metal was tested. No shift of a surface species from a free molecule was checked against measurements, and such a one also has the error of the face's vacuum level. The lines are for this coverage, and include the field of the species in the other cells. In three PBEsol tests outside metals, a quarter of the coverage moved a line by 0.14 to 0.37 eV, or 14 to 27% of the species' change to the vacuum level. A line also depends on its structure: bonds 0.02 Å shorter moved one molecule's Hf 4f by 0.22 eV.", "substrate": {"about": "Its own lines are of a hole in a supercell of 64 atoms of the bulk crystal, at the slab's calculated lattice. The scales' crystals have lattices of their own, so even a pure metal's line can differ a little from the one that sets its scale.", "binding_energy_eV": {"Mo 3d5/2": {"r²SCAN": 227.9, "RPBE": 227.9, "PBEsol": 227.9}}, "clean_face's_work_function_eV": {"r²SCAN": 4.63, "RPBE": 4.45, "PBEsol": 4.74}, "work_function_with_the_species_in_r²SCAN_eV": 4.63}, "lines": [{"line": "Mo 3d5/2", "atom": "Mo1", "which_is": "surface Mo bonded to H and 10 Mo", "atoms_like_it_with_itself": 3, "bond_lengths_ang": {"H": [2.03], "Mo": "2.66 to 3.14"}, "height_over_the_clean_face's_outermost_heavy_atom_ang": 0.0, "binding_energy_eV": {"r²SCAN": 227.75, "RPBE": 227.72, "PBEsol": 227.72}, "shifts": [{"from": "the substrate's own line", "eV": {"r²SCAN": -0.15, "RPBE": -0.17, "PBEsol": -0.17}, "initial-state_part_in_r²SCAN_eV": -0.01, "final-state_part_in_r²SCAN_eV": -0.14}], "in_r²SCAN": {"bader_charge_without_and_with_the_hole_e": [0.09, -0.34], "range_of_the_like_atoms'_initial-state_shifts_from_this_one_eV": [-0.05, 0.0], "correction_for_the_hole's_images_already_included_eV": 0.0}}], "agreement_of_the_functionals": {"shifts_whose_sign_they_agree_on": 1, "shifts_whose_sign_they_disagree_on": 0, "their_mean_span": "0.03 eV, or 17% of the shifts' mean size"}, "clean_face's_top_atoms'_binding_energies_in_r²SCAN_eV": ["Mo bonded to 10 Mo, 0.0 Å deep: 227.71", "Mo bonded to 14 Mo, 2.1 Å deep: 228.03"], "structure": {"about": "In Å, with z along the outward normal. The atoms with lines are numbered, and the rest of the species and the slab's nearest atoms follow.", "cell_ang": [[10.891, 0.0, 0.0], [-3.63, 10.268, 0.0], [0.0, 0.0, 18.0]], "atoms": ["Mo1 0.00 0.00 0.00", "H 1.47 0.88 1.09", "Mo 0.92 1.27 -2.15", "Mo -0.90 -1.30 -2.16", "Mo -2.70 -0.01 -0.02", "Mo -0.92 2.57 -0.03", "Mo 0.93 -2.59 -0.03", "Mo 2.76 -0.03 -0.01", "Mo -1.80 1.27 -2.15", "Mo 1.83 -1.30 -2.15", "Mo 1.81 2.56 0.00", "Mo -1.80 -2.57 -0.02"]}, "run_times": ["the ground state of a slab in VASP, in PBEsol and then RPBE and then r²SCAN (65 atoms): 2,026 s on 16 vCPUs (AMD EPYC).", "a core hole of a slab in VASP, in PBEsol and then RPBE and then r²SCAN (65 atoms): 2,252 s on 16 vCPUs (Intel Xeon)."]}